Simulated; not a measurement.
{"formula": "Cs3Ca2MgCl9", "space_group": "P-3m1", "property": "refractive index and optical absorption", "method": {"name": "r²SCAN+rVV10 by independent particles, moved to HSE06's gap, without excitons, local fields, phonons or spin–orbit coupling", "program": "dft", "known_error": "In our tests on 54 crystals with direct gaps over 1.2 eV, it missed the refractive index measured below the gap by 3% on average, while Abbe numbers were about a quarter too high, and absorption near the edge was often only half the measured."}, "notes": ["The onsets rest on HSE06's gap, which is too narrow in such halides, and leave out excitons, which lower a real edge and so take back part of that error. In our tests on five, that gap lay from 1.5 eV under the measured edge of absorption to 0.3 above it.", "The remaining notes are on the crystal's structure and ground state.", "The gap of a halide in r²SCAN+rVV10 is typically 25 to 35% too narrow, by our tests."], "structure": {"cell": {"a": 7.421, "c": 9.1}, "sites": [["Cs", "1a", 0, 0, 0], ["Cs", "2d", "1/3", "2/3", 0.3333], ["Ca", "2d", "1/3", "2/3", 0.8232], ["Mg", "1b", 0, 0, 0.5], ["Cl", "3e", 0.5, 0, 0], ["Cl", "6i", 0.1595, 0.8405, 0.658]], "relaxed_in": "r²SCAN+rVV10", "starting_structure": "a calculated one from the Alexandria database"}, "values": {"refractive_index_at_long_wavelengths": 1.69, "electronic_permittivity": 2.84, "refractive_index_at_589_nm": 1.71, "birefringence_at_long_wavelengths": 0.0, "birefringence_at_589_nm": 0.0, "abbe_number": 48, "onset_of_direct_absorption_at_1_per_μm_eV": 7.15, "onset_above_band_gap_eV": 0.27, "onset_of_direct_absorption_at_10_per_μm_eV": 7.35, "direct_absorption_at_589_nm_per_μm": 0, "efficiency_of_an_ideal_solar_cell_0.5_μm_thick_by_direct_absorption_percent": 0.0}, "ground_state": {"method": "r²SCAN+rVV10", "program": "dft", "energy_above_hull_meV_per_atom": 1, "magnetic_order": "none"}, "notes_on_the_results": {"notes": ["Every transition is moved up by 0.69 eV, which makes the least direct gap 7.00 eV, as in HSE06. The band gap in HSE06 is 6.88 eV, and without phonons nothing is absorbed between the two.", "The transition across r²SCAN+rVV10's least direct gap, at Γ, is forbidden or nearly so: its Kane energy 2|p|²/m is under 0.01 eV. The first transition at that point whose mean Kane energy is 1 eV or more lies 0.16 eV higher.", "The polarisations' onsets lie close together: their spread, from where one reaches 1 per μm to where all do, is 0.03 eV.", "Up to 14 eV, the mean ε₂, smoothed by 0.1 eV, has peaks of 3.8 at 8.0 eV, 4.0 at 9.2 eV and 4.4 at 10.2 eV."]}, "run_times": {"this_property": ["HSE06 single point with band energies (15 atoms, 18 k-points, bands at 2 k-points): 28 s on 16 vCPUs (Intel Xeon).", "r²SCAN+rVV10 single point with independent-particle optics (15 atoms, 36 k-points, 153 bands, k·p interpolation between the k-points): 1.8 min on 4 vCPUs (Intel Xeon).", "r²SCAN+rVV10 single point with independent-particle optics (15 atoms, 36 k-points, 1 k-point for the optics, 58 empty bands): 33 s on 4 vCPUs (Intel Xeon).", "Together these used 17 vCPU-minutes."]}}